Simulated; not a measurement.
{"formula": "Ag2BiCuF8", "space_group": "P-1", "property": "band gap", "method": {"name": "HSE06, without phonons or spin–orbit coupling", "program": "dft", "known_error": "In our tests HSE06 and r²SCAN disagreed on which magnets are half-metals, as on Co₂MnSi and Co₂FeSi, and we have no test of one spin's gap against measurement."}, "notes": ["HSE06 exaggerates a metal's splitting of the spins, and can make a half-metal of one that really has no such gap, or no moments.", "The calculation keeps the crystal's symmetry, so it could miss a gap that needs orbitals or charges to order, or atoms to pair.", "The remaining notes are on the crystal's structure and ground state.", "Without a U, r²SCAN can turn an insulating oxide or halide with moments into a metal.", "r²SCAN can give a metal moments that are too large, or that the real one lacks, and can choose the wrong order."], "values": {"band_gap_eV": 0.0, "gap_of_one_spin_eV": 4.29, "sizes_of_the_largest_moments_within_atomic_spheres_μB": {"Cu": 0.8, "Ag": 0.34}}, "structure": {"cell": {"a": 4.029, "b": 5.328, "c": 7.884, "alpha": 88.14, "beta": 89.55, "gamma": 86.7}, "sites": [["Ag", "2i", 0.4726, 0.4872, 0.2689], ["Bi", "1a", 0, 0, 0], ["Cu", "1b", 0, 0, 0.5], ["F", "2i", 0.0378, 0.1451, 0.2822], ["F", "2i", 0.036, 0.3396, 0.8147], ["F", "2i", 0.3686, 0.7637, 0.4693], ["F", "2i", 0.4965, 0.7717, 0.9479]], "relaxed_in": "r²SCAN", "starting_structure": "a calculated one from the Alexandria database"}, "ground_state": {"method": "r²SCAN", "program": "dft", "energy_above_hull_meV_per_atom": 59, "band_gap_eV": 0.0, "band_gap_with_spin_orbit_eV": 0.0, "magnetic_order": "ferrimagnetic"}, "notes_on_the_results": {"notes": ["It is a half-metal in HSE06: the spin of the negative moments has a gap of 4.29 eV, with the Fermi level about 1.3 eV above the gap's lower edge.", "In r²SCAN it is a half-metal too.", "The remaining notes are on the crystal's structure and ground state.", "The ground state's Fermi level lies about 0.3 eV below a gap of about 1.1 eV, with 1 hole between them for every 12 atoms."]}, "run_times": {"this_property": ["HSE06 single point with band energies, 2 runs (12 atoms, 96 k-points, bands at 9 k-points, spin-polarised): 7.7 to 8.9 min each on 16 vCPUs (AMD EPYC).", "PBEsol+U single point, 2 runs (12 atoms, 18 k-points, spin-polarised): 8 s each on 4 vCPUs (AMD EPYC).", "PBEsol+U search for the lowest filling of the orbitals (12 atoms, 18 k-points, spin-polarised, light settings): 10 s on 4 vCPUs (AMD EPYC).", "Together these used 4.5 vCPU-hours."]}}